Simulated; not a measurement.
{"formula": "SrSiO3", "space_group": "P-1", "property": "shifts of the vibrations at Γ with pressure", "method": {"name": "harmonic modes at Γ, from force constants by perturbation theory in r²SCAN, in cells with 2% less and more volume, with the shape and atoms relaxed", "program": "The DFT code, with our own scripts for the modes and their slopes", "known_error": "In our tests on 14 insulators without moments, half of 62 measured slopes, all under 10 cm⁻¹ per GPa, were met within 0.4, and nine in ten within 1.1."}, "notes": ["A Grüneisen parameter is −d ln ν/d ln V, and a slope is that times the frequency over the bulk modulus, both at zero pressure and 0 K.", "In our tests, two codes' Grüneisen parameters differed by up to 0.15 for lines above 170 cm⁻¹, and mostly by up to 0.4 for those from 90 to 150, and none under 90 was compared. For a line near 90 cm⁻¹ that pressure softens fast, they were −5.9 and −4.4.", "Polar modes are taken at their transverse frequencies.", "The cell's angles change too, so the axes' changes needn't add up to the volume's.", "The remaining notes are on the crystal's structure and ground state.", "A real form can lie above another if it is made at high pressure or temperature. DFT can also misrank two forms, as r²SCAN puts rutile above anatase, and hcp Co above bcc.", "The gap in r²SCAN is typically 20 to 30% too narrow, by our tests."], "caution": "The crystal's structure or ground state is in some doubt; see the notes after the results.", "structure": {"cell": {"a": 6.944, "b": 6.957, "c": 9.705, "alpha": 69.54, "beta": 83.24, "gamma": 75.49}, "sites": [["Sr", "2i", 0.0789, 0.4124, 0.3373], ["Sr", "2i", 0.2402, 0.251, 0.9976], ["Sr", "2i", 0.4127, 0.7704, 0.349], ["Si", "2i", 0.0445, 0.0179, 0.7044], ["Si", "2i", 0.2691, 0.7698, 0.9786], ["Si", "2i", 0.3849, 0.6636, 0.7071], ["O", "2i", 0.0318, 0.7413, 0.3943], ["O", "2i", 0.1335, 0.6034, 0.0554], ["O", "2i", 0.1363, 0.1009, 0.2611], ["O", "2i", 0.1373, 0.9937, 0.862], ["O", "2i", 0.2342, 0.8939, 0.622], ["O", "2i", 0.2731, 0.4756, 0.7377], ["O", "2i", 0.3822, 0.8371, 0.0824], ["O", "2i", 0.4254, 0.3718, 0.4004], ["O", "2i", 0.4403, 0.6866, 0.8612]], "relaxed_in": "r²SCAN", "starting_structure": "a calculated one from the Materials Project"}, "values": {"highest_mode_slope_cm-1_per_GPa": 7.2, "highest_mode_gruneisen_parameter": 0.5, "least_gruneisen_parameter_of_modes_from_50_cm-1": 0.0, "modes": [{"frequency_cm-1": 56, "symmetry": "Au", "allowed_in": "infrared", "gruneisen_parameter": 2.0, "slope_cm-1_per_GPa": 1.6, "kinetic_energy_and_motion": "Sr 76%, O 19%"}, {"frequency_cm-1": 62, "symmetry": "Ag", "allowed_in": "Raman", "gruneisen_parameter": 0.9, "slope_cm-1_per_GPa": 0.8, "kinetic_energy_and_motion": "Sr 71%, O 19%"}, {"frequency_cm-1": 76, "symmetry": "Ag", "allowed_in": "Raman", "gruneisen_parameter": 0.2, "slope_cm-1_per_GPa": 0.2, "kinetic_energy_and_motion": "Sr 79%"}, {"frequency_cm-1": 79, "symmetry": "Ag", "allowed_in": "Raman", "gruneisen_parameter": 2.0, "slope_cm-1_per_GPa": 2.2, "kinetic_energy_and_motion": "Sr 76%"}, {"frequency_cm-1": 100, "symmetry": "Ag", "allowed_in": "Raman", "gruneisen_parameter": 0.6, "slope_cm-1_per_GPa": 0.8, "kinetic_energy_and_motion": "O 52%, Sr 25%, Si 23%"}, {"frequency_cm-1": 100, "symmetry": "Au", "allowed_in": "infrared", "gruneisen_parameter": 0.0, "slope_cm-1_per_GPa": 0.0, "kinetic_energy_and_motion": "Sr 79%, O 15%"}, {"frequency_cm-1": 108, "symmetry": "Ag", "allowed_in": "Raman", "gruneisen_parameter": 0.9, "slope_cm-1_per_GPa": 1.4, "kinetic_energy_and_motion": "Sr 76%, O 19%"}, {"frequency_cm-1": 109, "symmetry": "Au", "allowed_in": "infrared", "gruneisen_parameter": 0.3, "slope_cm-1_per_GPa": 0.5, "kinetic_energy_and_motion": "Sr 80%"}, {"frequency_cm-1": 111, "symmetry": "Ag", "allowed_in": "Raman", "gruneisen_parameter": 0.1, "slope_cm-1_per_GPa": 0.1, "kinetic_energy_and_motion": "Sr 82%"}, {"frequency_cm-1": 120, "symmetry": "Au", "allowed_in": "infrared", "gruneisen_parameter": 0.5, "slope_cm-1_per_GPa": 0.9, "kinetic_energy_and_motion": "Sr 69%, O 22%"}, {"frequency_cm-1": 124, "symmetry": "Ag", "allowed_in": "Raman", "gruneisen_parameter": 0.5, "slope_cm-1_per_GPa": 0.9, "kinetic_energy_and_motion": "Sr 58%, O 29%"}, {"frequency_cm-1": 127, "symmetry": "Ag", "allowed_in": "Raman", "gruneisen_parameter": 1.0, "slope_cm-1_per_GPa": 1.8, "kinetic_energy_and_motion": "Sr 81%, O 15%"}, {"frequency_cm-1": 128, "symmetry": "Au", "allowed_in": "infrared", "gruneisen_parameter": 1.4, "slope_cm-1_per_GPa": 2.5, "kinetic_energy_and_motion": "Sr 66%, O 24%"}, {"frequency_cm-1": 141, "symmetry": "Au", "allowed_in": "infrared", "gruneisen_parameter": 1.1, "slope_cm-1_per_GPa": 2.1, "kinetic_energy_and_motion": "Sr 61%, O 33%"}, {"frequency_cm-1": 144, "symmetry": "Ag", "allowed_in": "Raman", "gruneisen_parameter": 0.2, "slope_cm-1_per_GPa": 0.4, "kinetic_energy_and_motion": "O 43%, Sr 40%, Si 17%"}, {"frequency_cm-1": 154, "symmetry": "Au", "allowed_in": "infrared", "gruneisen_parameter": 1.2, "slope_cm-1_per_GPa": 2.7, "kinetic_energy_and_motion": "O 44%, Sr 43%"}, {"frequency_cm-1": 159, "symmetry": "Au", "allowed_in": "infrared", "gruneisen_parameter": 1.0, "slope_cm-1_per_GPa": 2.2, "kinetic_energy_and_motion": "O 49%, Sr 39%"}, {"frequency_cm-1": 162, "symmetry": "Ag", "allowed_in": "Raman", "gruneisen_parameter": 1.3, "slope_cm-1_per_GPa": 3.0, "kinetic_energy_and_motion": "Sr 59%, O 34%"}, {"frequency_cm-1": 168, "symmetry": "Ag", "allowed_in": "Raman", "gruneisen_parameter": 1.2, "slope_cm-1_per_GPa": 2.9, "kinetic_energy_and_motion": "Sr 59%, O 32%"}, {"frequency_cm-1": 175, "symmetry": "Au", "allowed_in": "infrared", "gruneisen_parameter": 1.44, "slope_cm-1_per_GPa": 3.5, "kinetic_energy_and_motion": "Sr 51%, O 39%"}, {"frequency_cm-1": 178, "symmetry": "Au", "allowed_in": "infrared", "gruneisen_parameter": 2.54, "slope_cm-1_per_GPa": 6.4, "kinetic_energy_and_motion": "O 50%, Sr 33%, Si 16%"}, {"frequency_cm-1": 179, "symmetry": "Ag", "allowed_in": "Raman", "gruneisen_parameter": 1.87, "slope_cm-1_per_GPa": 4.7, "kinetic_energy_and_motion": "Sr 65%, O 26%"}, {"frequency_cm-1": 187, "symmetry": "Au", "allowed_in": "infrared", "gruneisen_parameter": 1.27, "slope_cm-1_per_GPa": 3.3, "kinetic_energy_and_motion": "O 48%, Sr 43%"}, {"frequency_cm-1": 193, "symmetry": "Ag", "allowed_in": "Raman", "gruneisen_parameter": 2.3, "slope_cm-1_per_GPa": 6.2, "kinetic_energy_and_motion": "O 59%, Si 26%, Sr 16%; turns Si₃O₉ groups"}, {"frequency_cm-1": 202, "symmetry": "Au", "allowed_in": "infrared", "gruneisen_parameter": 0.97, "slope_cm-1_per_GPa": 2.8, "kinetic_energy_and_motion": "O 83%; bends Si₃O₉ groups"}, {"frequency_cm-1": 206, "symmetry": "Ag", "allowed_in": "Raman", "gruneisen_parameter": 1.34, "slope_cm-1_per_GPa": 3.9, "kinetic_energy_and_motion": "O 57%, Sr 30%"}, {"frequency_cm-1": 214, "symmetry": "Au", "allowed_in": "infrared", "gruneisen_parameter": 1.82, "slope_cm-1_per_GPa": 5.4, "kinetic_energy_and_motion": "O 61%, Sr 28%; bends Si₃O₉ groups"}, {"frequency_cm-1": 214, "symmetry": "Ag", "allowed_in": "Raman", "gruneisen_parameter": 1.15, "slope_cm-1_per_GPa": 3.5, "kinetic_energy_and_motion": "O 66%, Si 24%"}, {"frequency_cm-1": 235, "symmetry": "Ag", "allowed_in": "Raman", "gruneisen_parameter": 1.74, "slope_cm-1_per_GPa": 5.7, "kinetic_energy_and_motion": "O 69%, Sr 22%"}, {"frequency_cm-1": 237, "symmetry": "Ag", "allowed_in": "Raman", "gruneisen_parameter": 1.47, "slope_cm-1_per_GPa": 4.9, "kinetic_energy_and_motion": "O 82%; bends Si₃O₉ groups"}, {"frequency_cm-1": 239, "symmetry": "Au", "allowed_in": "infrared", "gruneisen_parameter": 2.28, "slope_cm-1_per_GPa": 7.6, "kinetic_energy_and_motion": "O 54%, Sr 25%, Si 21%"}, {"frequency_cm-1": 246, "symmetry": "Ag", "allowed_in": "Raman", "gruneisen_parameter": 1.65, "slope_cm-1_per_GPa": 5.7, "kinetic_energy_and_motion": "O 68%, Sr 21%"}, {"frequency_cm-1": 249, "symmetry": "Au", "allowed_in": "infrared", "gruneisen_parameter": 1.24, "slope_cm-1_per_GPa": 4.3, "kinetic_energy_and_motion": "O 75%, Sr 19%; bends Si₃O₉ groups"}, {"frequency_cm-1": 288, "symmetry": "Au", "allowed_in": "infrared", "gruneisen_parameter": 0.32, "slope_cm-1_per_GPa": 1.3, "kinetic_energy_and_motion": "O 81%, Si 15%; bends Si₃O₉ groups"}, {"frequency_cm-1": 291, "symmetry": "Ag", "allowed_in": "Raman", "gruneisen_parameter": 0.21, "slope_cm-1_per_GPa": 0.9, "kinetic_energy_and_motion": "O 83%, Si 16%; bends Si₃O₉ groups"}, {"frequency_cm-1": 295, "symmetry": "Au", "allowed_in": "infrared", "gruneisen_parameter": 0.46, "slope_cm-1_per_GPa": 1.9, "kinetic_energy_and_motion": "O 80%, Si 17%; bends Si₃O₉ groups"}, {"frequency_cm-1": 296, "symmetry": "Ag", "allowed_in": "Raman", "gruneisen_parameter": 0.46, "slope_cm-1_per_GPa": 1.9, "kinetic_energy_and_motion": "O 81%, Si 17%; bends Si₃O₉ groups"}, {"frequency_cm-1": 316, "symmetry": "Au", "allowed_in": "infrared", "gruneisen_parameter": 0.91, "slope_cm-1_per_GPa": 4.0, "kinetic_energy_and_motion": "O 96%; bends Si₃O₉ groups"}, {"frequency_cm-1": 321, "symmetry": "Ag", "allowed_in": "Raman", "gruneisen_parameter": 0.92, "slope_cm-1_per_GPa": 4.2, "kinetic_energy_and_motion": "O 97%; bends Si₃O₉ groups"}, {"frequency_cm-1": 335, "symmetry": "Ag", "allowed_in": "Raman", "gruneisen_parameter": 0.92, "slope_cm-1_per_GPa": 4.3, "kinetic_energy_and_motion": "O 90%; bends Si₃O₉ groups"}, {"frequency_cm-1": 341, "symmetry": "Au", "allowed_in": "infrared", "gruneisen_parameter": 0.99, "slope_cm-1_per_GPa": 4.7, "kinetic_energy_and_motion": "O 92%; bends Si₃O₉ groups"}, {"frequency_cm-1": 346, "symmetry": "Ag", "allowed_in": "Raman", "gruneisen_parameter": 1.4, "slope_cm-1_per_GPa": 6.8, "kinetic_energy_and_motion": "O 95%; bends Si₃O₉ groups"}, {"frequency_cm-1": 353, "symmetry": "Au", "allowed_in": "infrared", "gruneisen_parameter": 0.55, "slope_cm-1_per_GPa": 2.7, "kinetic_energy_and_motion": "O 87%; bends Si₃O₉ groups"}, {"frequency_cm-1": 369, "symmetry": "Ag", "allowed_in": "Raman", "gruneisen_parameter": 0.56, "slope_cm-1_per_GPa": 2.9, "kinetic_energy_and_motion": "O 82%, Si 16%; bends Si₃O₉ groups"}, {"frequency_cm-1": 378, "symmetry": "Au", "allowed_in": "infrared", "gruneisen_parameter": 0.69, "slope_cm-1_per_GPa": 3.7, "kinetic_energy_and_motion": "O 78%, Si 21%; bends Si₃O₉ groups"}, {"frequency_cm-1": 379, "symmetry": "Ag", "allowed_in": "Raman", "gruneisen_parameter": 0.46, "slope_cm-1_per_GPa": 2.4, "kinetic_energy_and_motion": "O 79%, Si 19%; bends Si₃O₉ groups"}, {"frequency_cm-1": 382, "symmetry": "Au", "allowed_in": "infrared", "gruneisen_parameter": 1.03, "slope_cm-1_per_GPa": 5.5, "kinetic_energy_and_motion": "O 89%; bends Si₃O₉ groups"}, {"frequency_cm-1": 395, "symmetry": "Au", "allowed_in": "infrared", "gruneisen_parameter": 0.63, "slope_cm-1_per_GPa": 3.5, "kinetic_energy_and_motion": "O 71%, Si 26%; bends Si₃O₉ groups"}, {"frequency_cm-1": 403, "symmetry": "Ag", "allowed_in": "Raman", "gruneisen_parameter": 0.64, "slope_cm-1_per_GPa": 3.6, "kinetic_energy_and_motion": "O 78%, Si 18%; bends Si₃O₉ groups"}, {"frequency_cm-1": 444, "symmetry": "Ag", "allowed_in": "Raman", "gruneisen_parameter": 0.21, "slope_cm-1_per_GPa": 1.3, "kinetic_energy_and_motion": "O 65%, Si 35%; bends Si₃O₉ groups"}, {"frequency_cm-1": 455, "symmetry": "Au", "allowed_in": "infrared", "gruneisen_parameter": 0.18, "slope_cm-1_per_GPa": 1.1, "kinetic_energy_and_motion": "O 67%, Si 32%; bends Si₃O₉ groups"}, {"frequency_cm-1": 459, "symmetry": "Au", "allowed_in": "infrared", "gruneisen_parameter": 0.16, "slope_cm-1_per_GPa": 1.0, "kinetic_energy_and_motion": "O 75%, Si 24%; bends Si₃O₉ groups"}, {"frequency_cm-1": 459, "symmetry": "Ag", "allowed_in": "Raman", "gruneisen_parameter": 0.31, "slope_cm-1_per_GPa": 2.0, "kinetic_energy_and_motion": "O 79%, Si 21%; bends Si₃O₉ groups"}, {"frequency_cm-1": 466, "symmetry": "Ag", "allowed_in": "Raman", "gruneisen_parameter": 0.43, "slope_cm-1_per_GPa": 2.8, "kinetic_energy_and_motion": "O 74%, Si 25%; bends Si₃O₉ groups"}, {"frequency_cm-1": 471, "symmetry": "Au", "allowed_in": "infrared", "gruneisen_parameter": 0.27, "slope_cm-1_per_GPa": 1.8, "kinetic_energy_and_motion": "O 82%, Si 17%; bends Si₃O₉ groups"}, {"frequency_cm-1": 480, "symmetry": "Au", "allowed_in": "infrared", "gruneisen_parameter": 0.34, "slope_cm-1_per_GPa": 2.3, "kinetic_energy_and_motion": "O 77%, Si 22%; bends Si₃O₉ groups"}, {"frequency_cm-1": 483, "symmetry": "Au", "allowed_in": "infrared", "gruneisen_parameter": 0.38, "slope_cm-1_per_GPa": 2.6, "kinetic_energy_and_motion": "O 74%, Si 25%; bends Si₃O₉ groups"}, {"frequency_cm-1": 484, "symmetry": "Ag", "allowed_in": "Raman", "gruneisen_parameter": 0.33, "slope_cm-1_per_GPa": 2.2, "kinetic_energy_and_motion": "O 83%, Si 17%; bends Si₃O₉ groups"}, {"frequency_cm-1": 494, "symmetry": "Ag", "allowed_in": "Raman", "gruneisen_parameter": 0.33, "slope_cm-1_per_GPa": 2.3, "kinetic_energy_and_motion": "O 73%, Si 26%; bends Si₃O₉ groups"}, {"frequency_cm-1": 495, "symmetry": "Au", "allowed_in": "infrared", "gruneisen_parameter": 0.11, "slope_cm-1_per_GPa": 0.7, "kinetic_energy_and_motion": "O 85%; bends Si₃O₉ groups"}, {"frequency_cm-1": 497, "symmetry": "Ag", "allowed_in": "Raman", "gruneisen_parameter": 0.22, "slope_cm-1_per_GPa": 1.6, "kinetic_energy_and_motion": "O 84%, Si 15%; bends Si₃O₉ groups"}, {"frequency_cm-1": 572, "symmetry": "Au", "allowed_in": "infrared", "gruneisen_parameter": 0.23, "slope_cm-1_per_GPa": 1.8, "kinetic_energy_and_motion": "O 71%, Si 29%; bends Si₃O₉ groups"}, {"frequency_cm-1": 579, "symmetry": "Ag", "allowed_in": "Raman", "gruneisen_parameter": 0.22, "slope_cm-1_per_GPa": 1.8, "kinetic_energy_and_motion": "O 74%, Si 26%; bends Si₃O₉ groups"}, {"frequency_cm-1": 636, "symmetry": "Ag", "allowed_in": "Raman", "gruneisen_parameter": 0.39, "slope_cm-1_per_GPa": 3.5, "kinetic_energy_and_motion": "O 78%, Si 21%; stretches Si–O symmetrically"}, {"frequency_cm-1": 642, "symmetry": "Au", "allowed_in": "infrared", "gruneisen_parameter": 0.39, "slope_cm-1_per_GPa": 3.5, "kinetic_energy_and_motion": "O 79%, Si 21%; stretches Si–O symmetrically"}, {"frequency_cm-1": 684, "symmetry": "Au", "allowed_in": "infrared", "gruneisen_parameter": 0.26, "slope_cm-1_per_GPa": 2.5, "kinetic_energy_and_motion": "Si 53%, O 47%; stretches Si–O"}, {"frequency_cm-1": 724, "symmetry": "Au", "allowed_in": "infrared", "gruneisen_parameter": 0.19, "slope_cm-1_per_GPa": 1.9, "kinetic_energy_and_motion": "Si 52%, O 48%; stretches Si–O"}, {"frequency_cm-1": 727, "symmetry": "Ag", "allowed_in": "Raman", "gruneisen_parameter": 0.21, "slope_cm-1_per_GPa": 2.2, "kinetic_energy_and_motion": "Si 51%, O 48%; stretches Si–O"}, {"frequency_cm-1": 731, "symmetry": "Ag", "allowed_in": "Raman", "gruneisen_parameter": 0.12, "slope_cm-1_per_GPa": 1.3, "kinetic_energy_and_motion": "O 53%, Si 47%; stretches Si–O"}, {"frequency_cm-1": 855, "symmetry": "Au", "allowed_in": "infrared", "gruneisen_parameter": 0.05, "slope_cm-1_per_GPa": 0.7, "kinetic_energy_and_motion": "O 81%, Si 19%; stretches Si–O antisymmetrically"}, {"frequency_cm-1": 856, "symmetry": "Ag", "allowed_in": "Raman", "gruneisen_parameter": 0.05, "slope_cm-1_per_GPa": 0.6, "kinetic_energy_and_motion": "O 81%, Si 19%; stretches Si–O antisymmetrically"}, {"frequency_cm-1": 914, "symmetry": "Ag", "allowed_in": "Raman", "gruneisen_parameter": 0.51, "slope_cm-1_per_GPa": 6.6, "kinetic_energy_and_motion": "O 67%, Si 33%; stretches Si–O"}, {"frequency_cm-1": 919, "symmetry": "Au", "allowed_in": "infrared", "gruneisen_parameter": 0.3, "slope_cm-1_per_GPa": 3.9, "kinetic_energy_and_motion": "O 87%; stretches Si–O"}, {"frequency_cm-1": 924, "symmetry": "Au", "allowed_in": "infrared", "gruneisen_parameter": 0.22, "slope_cm-1_per_GPa": 2.8, "kinetic_energy_and_motion": "O 87%; stretches Si–O"}, {"frequency_cm-1": 926, "symmetry": "Ag", "allowed_in": "Raman", "gruneisen_parameter": 0.31, "slope_cm-1_per_GPa": 4.0, "kinetic_energy_and_motion": "O 83%, Si 17%; stretches Si–O"}, {"frequency_cm-1": 936, "symmetry": "Ag", "allowed_in": "Raman", "gruneisen_parameter": 0.18, "slope_cm-1_per_GPa": 2.4, "kinetic_energy_and_motion": "O 68%, Si 32%; stretches Si–O"}, {"frequency_cm-1": 938, "symmetry": "Au", "allowed_in": "infrared", "gruneisen_parameter": 0.32, "slope_cm-1_per_GPa": 4.2, "kinetic_energy_and_motion": "O 62%, Si 38%; stretches Si–O"}, {"frequency_cm-1": 945, "symmetry": "Au", "allowed_in": "infrared", "gruneisen_parameter": 0.27, "slope_cm-1_per_GPa": 3.6, "kinetic_energy_and_motion": "O 64%, Si 36%; stretches Si–O"}, {"frequency_cm-1": 945, "symmetry": "Ag", "allowed_in": "Raman", "gruneisen_parameter": 0.19, "slope_cm-1_per_GPa": 2.5, "kinetic_energy_and_motion": "O 74%, Si 26%; stretches Si–O"}, {"frequency_cm-1": 963, "symmetry": "Au", "allowed_in": "infrared", "gruneisen_parameter": 0.45, "slope_cm-1_per_GPa": 6.0, "kinetic_energy_and_motion": "O 59%, Si 41%; stretches Si–O"}, {"frequency_cm-1": 971, "symmetry": "Ag", "allowed_in": "Raman", "gruneisen_parameter": 0.46, "slope_cm-1_per_GPa": 6.3, "kinetic_energy_and_motion": "O 60%, Si 40%; stretches Si–O"}, {"frequency_cm-1": 982, "symmetry": "Ag", "allowed_in": "Raman", "gruneisen_parameter": 0.52, "slope_cm-1_per_GPa": 7.1, "kinetic_energy_and_motion": "O 55%, Si 45%; stretches Si–O antisymmetrically"}, {"frequency_cm-1": 984, "symmetry": "Au", "allowed_in": "infrared", "gruneisen_parameter": 0.57, "slope_cm-1_per_GPa": 7.9, "kinetic_energy_and_motion": "O 55%, Si 45%; stretches Si–O antisymmetrically"}, {"frequency_cm-1": 1004, "symmetry": "Au", "allowed_in": "infrared", "gruneisen_parameter": 0.58, "slope_cm-1_per_GPa": 8.1, "kinetic_energy_and_motion": "O 56%, Si 44%; stretches Si–O"}, {"frequency_cm-1": 1022, "symmetry": "Au", "allowed_in": "infrared", "gruneisen_parameter": 0.51, "slope_cm-1_per_GPa": 7.3, "kinetic_energy_and_motion": "O 53%, Si 47%; stretches Si–O antisymmetrically"}, {"frequency_cm-1": 1022, "symmetry": "Ag", "allowed_in": "Raman", "gruneisen_parameter": 0.52, "slope_cm-1_per_GPa": 7.4, "kinetic_energy_and_motion": "O 57%, Si 43%; stretches Si–O"}, {"frequency_cm-1": 1037, "symmetry": "Ag", "allowed_in": "Raman", "gruneisen_parameter": 0.5, "slope_cm-1_per_GPa": 7.2, "kinetic_energy_and_motion": "O 52%, Si 47%; stretches Si–O antisymmetrically"}], "bulk_modulus_GPa": 71, "percent_change_of_axes_for_1_percent_of_volume": {"a": 0.39, "b": 0.35, "c": 0.36}}, "measured": ["Measured on SrSiO3 (Pm-3m): bulk modulus 211 GPa (diamond-anvil cell P-V data)."], "ground_state": {"method": "r²SCAN", "program": "dft", "energy_above_hull_meV_per_atom": 16, "magnetic_order": "none"}, "notes_on_the_results": {"notes": ["A separate calculation of its harmonic spectrum, by frozen waves, found no imaginary mode at its own wavevectors.", "The remaining notes are on the crystal's structure and ground state.", "The crystal lies 16 meV per atom above another structure of this formula, a measured one (COD 2006166) in space group C2/c."]}, "run_times": {"this_property": ["r²SCAN relaxation in a fixed cell, 11 runs (30 atoms, 120 k-points): from 32 s (3 steps) to 76 s (6 steps) on 16 vCPUs (AMD EPYC), summing to 8.9 min.", "r²SCAN DFPT Γ-point phonons with their ground state, 3 runs (30 atoms, 24 k-points): 59 to 79 s each on 16 vCPUs (AMD EPYC), summing to 3.3 min.", "Together these used 3.2 vCPU-hours."]}}